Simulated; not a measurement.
{"formula": "HgTl2S", "space_group": "R3m", "property": "relaxed structure and formation energy", "method": {"name": "r²SCAN+rVV10", "program": "our DFT code"}, "notes": ["A learned potential took the relaxation's first steps, and DFT finished it. No distortion of lower symmetry was looked for, except any that an order of spins or orbitals brings, so the crystal may be unstable against one.", "The values with spin–orbit coupling rest on a further run, with no atom moved. All the others leave it out. In our tests on six compounds, our DFT code and VASP differed by 0.01 eV per atom on average in the coupling's effect on the formation energy.", "The hull is built from a list of measured and predicted phases of these elements, in the same method. Most of those were relaxed by a learned potential and then loosely by DFT, which in a few left the potential's cell as it was.", "Without spin–orbit coupling, which lowers free atoms of Tl, Pb, Bi and Po, the cohesive energy is too high.", "The states at the Fermi level are averaged over about 0.1 eV.", "A label such as Tl1 counts that element's sites, in the structure's order.", "The formation energy is relative to solid Hg, hcp Tl and orthorhombic S₈.", "Our list of phases has no other structure of this formula, so none was compared."], "structure": {"cell": {"a": 4.064, "c": 24.877}, "sites": [["Hg", "3a", 0, 0, 0], ["Tl", "3a", 0, 0, 0.2346], ["Tl", "3a", 0, 0, 0.4315], ["S", "3a", 0, 0, 0.8329]], "relaxed_in": "r²SCAN+rVV10", "before_relaxation": {"source": "a calculated one from the Alexandria database", "space_group": "R3m", "cell": {"a": 4.212, "c": 25.942}, "sites": [["Hg", "3a", 0, 0, 0], ["Tl", "3a", 0, 0, 0.2309], ["Tl", "3a", 0, 0, 0.4357], ["S", "3a", 0, 0, 0.8331]]}}, "values": {"formation_energy_eV_per_atom": -0.268, "energy_above_hull_meV_per_atom": 46, "cohesive_energy_eV_per_atom": 2.4, "band_gap_eV": 0.0, "states_at_fermi_level_per_eV_per_atom": 0.1, "unenhanced_sommerfeld_coefficient_mJ_per_K2_per_mol_of_atoms": 0.23, "density_g_per_cm3": 8.98, "volume_Å3_per_atom": 29.65, "magnetic_order": "none", "formation_energy_with_spin_orbit_eV_per_atom": -0.203, "band_gap_with_spin_orbit_eV": 0.0, "states_at_fermi_level_with_spin_orbit_per_eV_per_atom": 0.11, "dimensions_of_bonding": 3, "is_polar": true, "nearest_neighbours_Å": {"Tl–S": 2.89, "Hg–Tl": 3.39}, "neighbours": {"Hg": "6 Tl (3 at 3.39 and 3 at 3.40 Å) [trigonal prism]", "Tl1": "3 S at 2.90 Å and 3 Hg at 3.40 Å", "Tl2": "3 S at 2.89 Å and 3 Hg at 3.39 Å", "S": "6 Tl (3 at 2.89 and 3 at 2.90 Å) [STl₆ octahedron]"}, "lowest_mixture_of_other_formulas": [{"formula": "Tl2S", "space_group": "P3", "share_of_atoms": 0.75, "formation_energy_eV_per_atom": -0.418, "structure_is_from": "the Materials Project"}, {"formula": "Hg", "share_of_atoms": 0.25}], "energy_above_that_mixture_meV_per_atom": 46}, "notes_on_the_results": {"notes": ["Through its 3 S, each Tl shares edges with 3 Tl, and corners with 9 Tl (Tl–S–Tl 89 to 180°). That count leaves out Hg.", "The relaxed crystal is itself among the listed phases, one from Alexandria.", "No moments survive from a start with parallel spins.", "It has no gap, as the valence and conduction bands overlap, by at least 0.60 eV.", "With spin–orbit coupling it has no gap, as the valence and conduction bands overlap by at least 0.80 eV. Without it there is none, as they overlap by at least 0.60 eV. The two overlaps come from different k-points, so a change in them needn't all be the coupling's."], "on_the_method": {"known_error": "On compounds with a large volume per atom in our tests, it missed measured formation enthalpies by 0.06 eV per atom and volumes by 1.7% on average. Its competing phases and elements may have used any of our builds. Put on one zero, their energies agreed within 0.13 meV per atom in nine of ten, but about one magnetic run in fifty ended in another state."}}, "run_times": {"relaxation_and_ground_state": ["The learned potential PET-MAD, first guess at the structure, which DFT may not use (4 atoms): 20 s on 4 vCPUs (AMD EPYC).", "Our DFT code, r²SCAN+rVV10 single point, 3 runs (4 atoms): from 5 s (100 k-points, spin-polarised) to 12 s (338 k-points, spin-polarised, light settings) on 4 vCPUs, summing to 26 s.", "Our DFT code, r²SCAN+rVV10 relaxation, 3 runs (4 atoms): from 10 s (392 k-points, 5 steps) to 33 s (2,048 k-points, 5 steps) on 4 vCPUs, summing to 60 s.", "Our DFT code, r²SCAN+rVV10 single point with band energies, 3 runs (4 atoms, 400 k-points): from 7 s (bands at 24 k-points) to 17 s (bands at 213 k-points) on 4 vCPUs, summing to 40 s.", "Our DFT code, r²SCAN+rVV10 single point with density of states (4 atoms, 1,372 k-points): 24 s on 4 vCPUs (Intel Xeon 6975P-C).", "Our DFT code, r²SCAN+rVV10+SOC single point with density of states (4 atoms, 1,372 k-points): 4 s on one H100 GPU.", "Our DFT code, r²SCAN+rVV10+SOC single point with band energies (4 atoms, 1,372 k-points, bands at 10 k-points): 3 s on one H100 GPU.", "Together these used 11 vCPU-minutes and 7 s of an H100."]}}